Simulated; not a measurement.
{"formula": "Ir2P", "space_group": "Fm-3m", "property": "electron–phonon coupling and superconductivity", "method": {"name": "Harmonic phonons and their coupling to the electrons by linear response in r²SCAN, without spin–orbit coupling, and then the isotropic Eliashberg equations, with an assumed μ* of 0.13, the conventional value (arXiv:cond-mat/9604124), which we take at the phonons' root mean square energy", "program": "dft", "known_error": "In our tests on 39 superconductors it gave 0.3 to 5.5 times the measured transition temperature, and typically 1.3 times, on 20 its λ was typically 1.5 times the value inferred from experiment, and a few metals that hardly superconduct, or don't, got transitions of up to 12 K."}, "notes": ["The mesh of phonons stands for a supercell 12 Å wide. The electrons' smearing of 0.4 eV, with which the phonons were calculated, can hide a weak charge-density wave. For the sums over the Fermi surface, the phonons and their coupling were interpolated onto a much denser mesh.", "Spin–orbit coupling is left out, which may matter with Ir.", "A transition temperature of zero means that none was found down to 0.1 K."], "caution": "Some of these results are doubtful; see the notes after them.", "values": {"electron_phonon_coupling_lambda": 0.25, "lambda_by_the_element_that_moves": {"Ir": 0.2, "P": 0.05}, "three_lowest_branches_share_of_lambda_percent": 60, "most_strongly_coupled_share_of_the_zone_that_gives_half_of_lambda_percent": 40, "superconducting_temperature_K": 0.0, "superconducting_temperature_at_other_mu_star_K": {"0.10": 0, "0.16": 0}, "superconducting_temperature_anisotropic_K": 0.0, "sommerfeld_coefficient_with_phonon_enhancement_mJ_per_K2_per_mol_of_formula_units": 2.2, "states_of_both_spins_at_fermi_level_per_eV_per_atom": 0.25, "plasma_energy_eV": 7.9, "root_mean_square_fermi_speed_1e6_m_per_s": 1.17, "coupling_weighted_logarithmic_mean_phonon_energy_meV": 15, "coupling_weighted_root_mean_square_phonon_energy_meV": 23, "lambda_times_mean_square_phonon_energy_meV2": 140, "phonon_energy_below_which_half_of_lambda_lies_meV": 15, "highest_phonon_energy_meV": 54}, "structure": {"cell": {"a": 5.548}, "sites": [["Ir", "8c", 0.25, 0.25, 0.25], ["P", "4a", 0, 0, 0]], "relaxed_in": "r²SCAN", "starting_structure": "a measured one from the Crystallography Open Database"}, "ground_state": {"method": "r²SCAN", "program": "dft", "energy_above_hull_meV_per_atom": 0, "magnetic_order": "none"}, "notes_on_the_results": {"notes": ["With an eighth of the points on the mesh for the Fermi surface, λ comes out within 1%. The full mesh's density of states is within 3% of the converged one. The phonons' own mesh wasn't refined. The phonons were calculated directly at none of the wavevectors that would double the primitive cell, so an instability there could be missed."]}, "run_times": {"this_property": ["r²SCAN single point (3 atoms, 6×6×6 k-mesh): 3 s on 4 vCPUs (Intel Xeon).", "r²SCAN relaxation, 2 runs (3 atoms): 4 s (1,024 k-points, 4 steps) and 7 s (17×17×17 k-mesh, 2 steps) on 4 vCPUs (Intel Xeon).", "r²SCAN DFPT electron–phonon coupling with its ground state, Boltzmann resistivity and Eliashberg equations (3 atoms, 9×9×9 k-mesh, 3×3×3 q-mesh, 26×26×26 fine k- and q-mesh): 4.6 min on 16 vCPUs (Intel Xeon).", "Together these used 75 vCPU-minutes."]}}